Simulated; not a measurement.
{"formula": "TlAg2CoF8", "space_group": "P2/m", "property": "refractive index and optical absorption", "method": {"name": "r²SCAN+U by independent particles, moved to HSE06's gap, without excitons, local fields, phonons or spin–orbit coupling", "program": "dft", "known_error": "We have no test on magnets, and in our tests on 54 other crystals with direct gaps over 1.2 eV, it missed the refractive index measured below the gap by 3% on average."}, "notes": ["The onsets share the error of HSE06's gap. In our tests on 44 magnetic insulators of 3d metals, HSE06 missed the measured gap, mostly an edge of absorption, by 0.7 eV on average, and was usually too wide.", "The remaining notes are on the crystal's structure and ground state.", "In our tests on five chlorides and bromides, the gap in r²SCAN with a U was up to 1.5 eV too narrow. We have tested no fluoride, whose gap may be several eV too narrow.", "r²SCAN+U can choose the wrong magnetic order, or give one to a crystal that really has none."], "caution": "Some of these results are doubtful; see the notes after them.", "values": {"refractive_index_at_long_wavelengths": 1.85, "electronic_permittivity": 3.44, "refractive_index_at_589_nm": 2.23, "refractive_index_at_589_nm_by_polarisation": {"at 44° from c": 1.79, "along b": 1.99, "at 45° from a": 2.79}, "birefringence_at_long_wavelengths": 0.413, "birefringence_at_589_nm": 1.001, "abbe_number": null, "onset_of_direct_absorption_at_1_per_μm_eV": 2.28, "onset_above_band_gap_eV": 0.01, "onset_of_direct_absorption_at_10_per_μm_eV": 2.28, "direct_absorption_at_589_nm_per_μm": 0, "efficiency_of_an_ideal_solar_cell_0.5_μm_thick_by_direct_absorption_percent": 16.8}, "structure": {"cell": {"a": 5.081, "b": 6.66, "c": 5.326, "beta": 91.05}, "sites": [["Tl", "1a", 0, 0, 0], ["Ag", "2l", 0.5, 0.2729, 0.5], ["Co", "1b", 0, 0.5, 0], ["F", "2m", 0.3193, 0, 0.2567], ["F", "2n", 0.2871, 0.5, 0.2118], ["F", "4o", 0.1532, 0.2742, 0.8027]], "relaxed_in": "r²SCAN+U (U = 2.3 eV on Co)", "starting_structure": "a calculated one from the Alexandria database"}, "ground_state": {"method": "r²SCAN+U", "program": "dft", "energy_above_hull_meV_per_atom": 34, "magnetic_order": "antiferromagnetic"}, "notes_on_the_results": {"notes": ["Every transition is moved up by 1.37 eV, which makes the least direct gap 2.28 eV, as in HSE06. That is also its band gap, to within 0.02 eV.", "The transition across r²SCAN+U's least direct gap is forbidden or nearly so: its Kane energy 2|p|²/m is under 0.01 eV. No transition at that point up to 3.0 eV higher has a mean Kane energy of 1 eV. But absorption is strong just above that gap, so the transition across the least direct gap doesn't describe the edge.", "The polarisations' onsets lie close together: their spread, from where one reaches 1 per μm to where all do, is 0.03 eV.", "Up to 9 eV, the mean ε₂, smoothed by 0.1 eV, has peaks of 3.1 at 2.4 eV, 1.6 at 2.8 eV, 3.4 at 3.5 eV and 1.4 at 6.2 eV.", "The mean index doesn't rise from 656 nm to 486, where it is 2.07 and 1.79, so it has no Abbe number.", "Sunlight (AM1.5G) offers 9.5 mA/cm² above the band gap of 2.27 eV, of which a film 500 nm thick on a mirror, with no reflection at its front, absorbs 9.3. With only the radiative loss of a perfect absorber with that gap, a film's efficiency would be 16.8%. That is as uncertain as the absorption near the edge.", "The shift exceeds the gap that it corrects, so the strength of the absorption near the edge is uncertain. Where that absorption is strong, the index is uncertain too, even at long wavelengths. In a magnet one shift for all transitions is crude, and those within an ion's own shell, which colour many such crystals, are missing. If p, d or f levels of Tl form a band edge, spin–orbit coupling mixes them, which can brighten a weak or forbidden transition, though not one that parity forbids."]}, "run_times": {"this_property": ["HSE06 single point with band energies (24 atoms, 24 k-points, bands at 8 k-points, spin-polarised): 92 s on 16 vCPUs (AMD EPYC).", "r²SCAN+U single point with independent-particle optics (24 atoms, 112 k-points, 210 bands, k·p interpolation between the k-points, spin-polarised): 57 s on 16 vCPUs (AMD EPYC).", "r²SCAN+U single point with independent-particle optics (24 atoms, 112 k-points, 1 k-point for the optics, 42 empty bands, spin-polarised): 84 s on 16 vCPUs (Intel Xeon).", "Together these used 62 vCPU-minutes."]}}